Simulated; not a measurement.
{"formula": "CaO2", "space_group": "C2/c", "property": "elastic stiffness", "method": {"name": "r²SCAN, from the stresses under strains of about 1% with the atoms relaxed, at 0 K", "program": "dft", "known_error": "In our tests of r²SCAN on semiconductors and insulators without moments, the bulk modulus was typically 6% from the measured one (167 crystals), and the shear modulus 4%, mostly too high (57)."}, "notes": ["The constants are the independent ones, in Voigt's notation, with x along a and y in the plane of a and b.", "The first three moduli are a polycrystal's, as Hill's means of Reuss's and Voigt's bounds, and they give the sound speeds and the Debye temperature. The hydrostatic bulk modulus is a single crystal's, in the limit of zero pressure. The minimum conductivity is Cahill's estimate of what vibrations alone would carry in the same solid fully disordered, at high temperature, and isn't the crystal's.", "An elastically stable crystal can still have unstable vibrations.", "The remaining notes are on the crystal's structure and ground state.", "The gap in r²SCAN is typically 20 to 30% too narrow, by our tests."], "structure": {"cell": {"a": 6.768, "b": 3.636, "c": 6.995, "beta": 118.15}, "sites": [["Ca", "4e", 0, 0.1422, 0.25], ["O", "8f", 0.2434, 0.1434, 0.0879]], "relaxed_in": "r²SCAN", "starting_structure": "a calculated one from the Open Quantum Materials Database"}, "values": {"bulk_modulus_GPa": 99.3, "shear_modulus_GPa": 47.5, "young_modulus_GPa": 123, "poisson_ratio": 0.29, "elastically_stable": true, "elastic_constants_GPa": {"C11": 171, "C12": 70.9, "C13": 81.1, "C22": 150, "C23": 62.1, "C33": 150, "C44": 61.3, "C55": 56.1, "C66": 40.2, "C15": 7.7, "C25": -11.8, "C35": -3.1, "C46": 3.3}, "density_g_per_cm3": 3.15, "hydrostatic_bulk_modulus_GPa": 98.6, "bulk_modulus_bounds_GPa": [98.6, 100], "shear_modulus_bounds_GPa": [46.3, 48.7], "universal_anisotropy_index": 0.27, "bulk_over_shear_modulus": 2.09, "young_moduli_along_x_y_z_GPa": [113, 110, 105], "linear_compressibilities_along_x_y_z_per_TPa": [2.37, 4.06, 3.71], "longitudinal_sound_speed_km_per_s": 7.18, "transverse_sound_speed_km_per_s": 3.88, "mean_sound_speed_km_per_s": 4.33, "debye_temperature_K": 553, "minimum_lattice_thermal_conductivity_W_per_m_K": 1.5}, "measured": ["Measured on CaO2 (I4/mmm): density 3.23 g/cm³."], "ground_state": {"method": "r²SCAN", "program": "dft", "energy_above_hull_meV_per_atom": 0, "magnetic_order": "none"}, "run_times": {"this_property": ["r²SCAN relaxation in a fixed cell for the elastic constants, 5 runs (6 atoms, 256 k-points): from 7 s (1 step) to 10 s (3 steps) on 4 vCPUs (AMD EPYC), summing to 47 s.", "r²SCAN relaxation in a fixed cell for the elastic constants, 4 runs (6 atoms, 256 k-points, 4 steps): 6 to 8 s each on 16 vCPUs (AMD EPYC), summing to 29 s.", "Together these used 11 vCPU-minutes."]}}